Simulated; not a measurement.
{"formula": "YAsO4", "space_group": "I4_1/amd", "property": "point defect", "of": {"defect": "interstitial As"}, "method": {"name": "DD-RSH-CAM supercell at one k-point, with the atoms held where r²SCAN left them after a search in PBEsol, and corrected for its size", "program": "VASP 6.6.1, with our DFT code for the band gap and the permittivities, and pydefect 0.10.1 for the correction"}, "notes": ["Charges from +5 to −3 were calculated, in a supercell of 48 atoms whose images lie 9.5 Å apart. There, at one mean-value k-point, away from Γ, VASP relaxed 30 defect structures with PBEsol, and then, with r²SCAN, the best at each charge that the defect held. A relaxation stops, often at its first step in the second functional, once it is predicted to gain under 4 meV more in the first or 8 meV in the second, and that gain is counted. One that runs out of steps may have up to 50 meV left. The size correction (after Kumagai and Oba) uses a static permittivity of 8.9 to 10.2 by axis.", "Each charge's spin was chosen at a k-point that splits degenerate levels, and in PBEsol unless another came close there, so a higher one may be the true one. Only its likeliest places were calculated, so a lower one may have been missed. Only the nearest neighbours are listed, so longer bonds may be left out.", "The remaining notes are on the crystal's structure and ground state.", "The gap in r²SCAN is typically 20 to 30% too narrow, by our tests."], "caution": "Some of these results are doubtful; see the notes after them.", "structure": {"origin_choice": 2, "cell": {"a": 7.067, "c": 6.297}, "sites": [["Y", "4a", 0, 0.75, 0.125], ["As", "4b", 0, 0.25, 0.375], ["O", "16h", 0, 0.0686, 0.2008]], "relaxed_in": "r²SCAN", "starting_structure": "a calculated one from the Materials Project"}, "values": {"host_band_gap_eV": 8.15, "stable_charges": [5, 3, 2, 1, 0, -1, -3], "transition_levels": [{"charges": "+5/+3", "above_valence_band_eV": 2.51, "below_conduction_band_eV": 5.65}, {"charges": "+3/+2", "above_valence_band_eV": 3.96, "below_conduction_band_eV": 4.19}, {"charges": "+2/+1", "above_valence_band_eV": 3.96, "below_conduction_band_eV": 4.19}, {"charges": "+1/0", "above_valence_band_eV": 5.32, "below_conduction_band_eV": 2.83}, {"charges": "0/-1", "above_valence_band_eV": 6.24, "below_conduction_band_eV": 1.91}, {"charges": "-1/-3", "above_valence_band_eV": 6.61, "below_conduction_band_eV": 1.54}]}, "ground_state": {"method": "r²SCAN", "program": "our DFT code", "energy_above_hull_meV_per_atom": 0, "magnetic_order": "none"}, "notes_on_the_results": {"notes": ["VASP then ran DD-RSH-CAM on nine of the defect's structures and on the perfect cell, with the atoms held. Those are the states that were stable in r²SCAN or might become so, and the hybrid hasn't tested any other charge. The valence-band top is the perfect cell's highest level, moved by r²SCAN's step from its k-point to the true top, and the gap of 8.2 eV is DD-RSH-CAM's by our DFT code. DD-RSH-CAM's share of exact exchange falls from 100% at short range to 30% at long range, which is the inverse of the crystal's electronic permittivity, and is half way between at 0.3 Å.", "As the Fermi level rises through the gap, the defect's charge goes from +5 to +3, then +2, then +1, then 0, then −1, then −3. (+5/+3) lies 2.51 eV above the valence-band top and 5.65 eV below the conduction-band bottom. It takes more than one electron at once (negative U), and there the charge +4 lies 0.49 eV higher. (+3/+2) lies 3.96 eV above the valence-band top and 4.19 eV below the conduction-band bottom. (+2/+1) lies 3.96 eV above the valence-band top and 4.19 eV below the conduction-band bottom. (+1/0) lies 5.32 eV above the valence-band top and 2.83 eV below the conduction-band bottom. (0/−1) lies 6.24 eV above the valence-band top and 1.91 eV below the conduction-band bottom. (−1/−3) lies 6.61 eV above the valence-band top and 1.54 eV below the conduction-band bottom. It takes more than one electron at once (negative U), and there the charge −2 lies 0.15 eV higher.", "Counting from the valence-band top, the study from r²SCAN's energies, in HSE06's gap of 6.1 eV, has (+5/+3) at 0.94 eV; (+3/+2) at 2.29 eV; (+2/+1) at 2.70 eV; (+1/0) at 3.79 eV; (0/−1) at 4.73 eV; (−1/−3) at 5.17 eV. That puts (+5/+3) 5.18 eV, (+3/+2) 3.82 eV, (+2/+1) 3.42 eV, (+1/0) 2.32 eV, (0/−1) 1.38 eV and (−1/−3) 0.94 eV below HSE06's conduction-band bottom.", "At a charge of +3, it has 3 O at 1.70 to 1.97 Å, and one As atom has moved 1.4 Å away from it. At a charge of +2, with one unpaired electron and 65% of the atoms' spin on one As and two O, it has 3 O at 1.69 to 2.00 Å, and one As atom has moved 1.2 Å away from it. At a charge of +1, it has 3 O at 1.73 to 1.97 Å, and one As atom has moved 0.8 Å away from it. At a charge of +5, it has 4 O at 1.65 to 1.78 Å, and one As atom has moved 1.4 Å away from it. At a charge of 0, with one unpaired electron and 50% of the atoms' spin on two As, it has 2 O at 1.76 to 1.79 Å, and one As atom has moved 1.1 Å away from it.", "At a charge of +5, DD-RSH-CAM leaves a force of 1.6 eV/Å, net of any in the perfect cell, on an atom, so that state might gain up to some tenths of an eV by relaxing.", "At a charge of +5 the correction for the cell's size is 6.7 eV. It takes the charge as a point, and hasn't been tested here at so high a charge, so what rests on that state is less sure than usual.", "The charge +2 is stable by only 0.01 eV, which is within this method's error, so it may not be stable at all. In the study in r²SCAN, the last electron at a charge of −3 is bound hardly more deeply, if at all, than one that traps itself in the perfect crystal, which gains 0.84 eV with its self-interaction avoided. So it may belong or pass to the host, and that charge may not be stable. In our tests on nine oxides of Zn, Cd or main-group metals, DD-RSH-CAM's gap was always wider than the measured one, by 0.7 eV on average. So this gap may be too wide, and levels may lie nearer one edge or both than is given."], "on_the_method": {"known_error": "This sort of defect wasn't checked systematically, but donors' levels deeper than 0.1 eV were 0.4 eV from measured ones on average, and anion vacancies' 0.2 eV."}}, "run_times": {"this_property": ["Our DFT code, r²SCAN DFPT permittivity and Born charges with their ground state (12 atoms, 4×4×4 k-mesh, further k-points of its own for the field's response): 17 s on 4 vCPUs (AMD EPYC).", "Our DFT code, RPA@r²SCAN dielectric matrix at one q-point with its ground state (12 atoms, 4 k-points, 656 empty bands, 150 eV screening cutoff): 18 s on 16 vCPUs (Intel Xeon).", "Our DFT code, DD-RSH-CAM single point (12 atoms, 32 k-points): 10 s on 16 vCPUs (AMD EPYC).", "Our DFT code, DD-RSH-CAM's screened stand-in single point with band energies (12 atoms, 32 k-points, bands at 2 k-points): 24 s on 16 vCPUs (Intel Xeon).", "Our DFT code, r²SCAN single point (12 atoms, 4×4×4 k-mesh): 3 s on 4 vCPUs (Intel Xeon 6975P-C).", "Our DFT code, HSE06 single point with band energies (12 atoms, 32 k-points, bands at 2 k-points): 23 s on 16 vCPUs (AMD EPYC).", "Our DFT code, r²SCAN single point with band energies (12 atoms, 5×5×5 k-mesh, bands at 4 k-points): 7 s on 4 vCPUs (AMD EPYC).", "Our DFT code, r²SCAN DFPT Γ-point phonons, permittivity and Born charges with their ground state (12 atoms, 4×4×4 k-mesh, further k-points of its own for the field's response): 17 s on 16 vCPUs (AMD EPYC).", "pydefect, finite-size charge corrections, 45 runs: 2 to 3 s each on 4 vCPUs, summing to 1.7 min.", "Its runs, timed or not, include those on the perfect crystal, and the semilocal search for the defect's structures."]}}